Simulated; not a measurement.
{"formula": "SrAl2Si2O8", "space_group": "P-3c1", "property": "phonon spectrum", "method": {"name": "harmonic phonons by finite displacements in r²SCAN", "program": "The DFT code for the forces and phonopy 4.13 for the interpolation, with our own scripts for the force constants and sums", "known_error": "In our tests of r²SCAN on insulators without moments, the highest optical frequency at Γ, without any longitudinal shift, was typically 1.3% from the measured one (91 crystals) and the entropy at 298 K 1.2% (62), with nine in ten within about 6 and 4%, but one soft polar mode was 30% too low."}, "notes": ["The force constants are from frozen waves at 4 distinct wavevectors, on a superlattice that is at least 10 Å across.", "The LO–TO splitting is from Born charges and ε∞ found by perturbation theory with r²SCAN.", "The sums over the modes are given whether or not the crystal survives to each temperature, and leave out anharmonicity and thermal expansion.", "An instability between the calculated wavevectors could be missed, as could a weak one to a uniform strain.", "The Debye temperature is that of a Debye spectrum with the same mean frequency, and can lie far from the usual one, which rests on the sound waves.", "The dispersion's lines are in the reciprocal axes of the conventional cell, and run from Γ up to the wave that doubles the primitive cell. A point with * is interpolated, which is least sure for the lowest branches, and can make a real mode imaginary. At ζ = 0 the longitudinal modes have their shift for that direction.", "The remaining notes are on the crystal's structure and ground state.", "The gap in r²SCAN is typically 20 to 30% too narrow, by our tests."], "values": {"has_imaginary_modes": false, "highest_frequency_cm-1": 1270, "optical_frequencies_at_gamma_cm-1": [69, 69, 70, 70, 113, 113, 114, 114, 120, 127, 127, 152, 152, 156, 158, 170, 170, 234, 238, 238, 241, 241, 249, 269, 286, 305, 310, 344, 344, 358, 358, 388, 388, 396, 396, 422, 423, 474, 474, 476, 476, 491, 491, 492, 492, 569, 582, 617, 674, 674, 675, 675, 677, 684, 684, 685, 685, 807, 808, 908, 908, 909, 909, 912, 912, 912, 912, 931, 934, 947, 947, 1129, 1129, 1181, 1270], "frequencies_at_zone_boundary_cm-1": {"A": [36, 36, 36, 36, 72, 72, 97, 97, 97, 97, 122, 122, 122, 122, 161, 161, 161, 161, 179, 179, 240, 240, 240, 240, 240, 240, 279, 279, 307, 307, 350, 350, 350, 350, 393, 393, 393, 393, 422, 422, 475, 475, 475, 475, 491, 491, 491, 491, 587, 587, 674, 674, 674, 674, 678, 678, 684, 684, 684, 684, 808, 808, 909, 909, 909, 909, 912, 912, 912, 912, 932, 932, 948, 948, 1129, 1129, 1270, 1270], "M": [58, 68, 90, 99, 99, 100, 111, 114, 122, 131, 171, 174, 174, 178, 188, 189, 189, 197, 204, 204, 213, 214, 264, 275, 281, 289, 301, 306, 315, 317, 336, 339, 343, 343, 367, 377, 385, 387, 416, 417, 461, 462, 462, 463, 465, 465, 473, 479, 572, 573, 607, 619, 654, 675, 700, 701, 709, 710, 716, 738, 738, 754, 912, 912, 913, 913, 935, 941, 942, 948, 983, 987, 994, 1001, 1138, 1145, 1154, 1167], "L": [61, 61, 99, 99, 103, 103, 112, 112, 118, 118, 177, 177, 181, 181, 187, 187, 188, 188, 207, 207, 208, 208, 269, 269, 287, 287, 302, 302, 316, 316, 338, 338, 343, 343, 373, 373, 386, 386, 416, 416, 461, 461, 463, 463, 464, 464, 476, 476, 573, 573, 612, 612, 663, 663, 701, 701, 709, 709, 729, 729, 747, 747, 912, 912, 913, 913, 937, 937, 945, 945, 988, 988, 995, 995, 1141, 1141, 1161, 1161]}, "dispersion_cm-1": {"(ζ, 0, 0)": {"ζ = 0": [0, 0, 0, 69, 69, 70, 70, 113, 114, 114, 120, 126, 127, 128, 152, 156, 158, 168, 170, 170, 234, 238, 241, 241, 244, 249, 269, 286, 305, 310, 344, 344, 358, 358, 388, 396, 396, 408, 422, 423, 474, 475, 476, 476, 491, 492, 492, 515, 569, 582, 617, 674, 674, 675, 677, 684, 684, 685, 685, 700, 807, 808, 908, 908, 909, 912, 912, 912, 912, 931, 934, 947, 947, 1030, 1129, 1129, 1181, 1270], "ζ = 1/4*": [57, 66, 81, 87, 91, 111, 114, 116, 117, 122, 139, 148, 154, 154, 166, 166, 182, 185, 191, 199, 218, 229, 234, 234, 244, 248, 285, 294, 302, 302, 349, 357, 361, 371, 375, 381, 400, 403, 421, 425, 456, 457, 468, 471, 478, 478, 498, 506, 569, 571, 606, 643, 666, 677, 691, 693, 694, 698, 704, 713, 760, 787, 910, 911, 911, 912, 922, 931, 939, 942, 962, 967, 968, 1019, 1131, 1132, 1169, 1215], "ζ = 1/2": [58, 68, 90, 99, 99, 100, 111, 114, 122, 131, 171, 174, 174, 178, 188, 189, 189, 197, 204, 204, 213, 214, 264, 275, 281, 289, 301, 306, 315, 317, 336, 339, 343, 343, 367, 377, 385, 387, 416, 417, 461, 462, 462, 463, 465, 465, 473, 479, 572, 573, 607, 619, 654, 675, 700, 701, 709, 710, 716, 738, 738, 754, 912, 912, 913, 913, 935, 941, 942, 948, 983, 987, 994, 1001, 1138, 1145, 1154, 1167]}, "(ζ, ζ, 0)": {"ζ = 0": [0, 0, 0, 69, 69, 70, 70, 113, 114, 114, 120, 126, 127, 128, 152, 156, 158, 168, 170, 170, 234, 238, 241, 241, 244, 249, 269, 286, 305, 310, 344, 344, 358, 358, 388, 396, 396, 408, 422, 423, 474, 475, 476, 476, 491, 492, 492, 515, 569, 582, 617, 674, 674, 675, 677, 684, 684, 685, 685, 700, 807, 808, 908, 908, 909, 912, 912, 912, 912, 931, 934, 947, 947, 1030, 1129, 1129, 1181, 1270], "ζ = 1/3*": [89, 89, 95, 95, 109, 114, 135, 135, 146, 149, 159, 159, 186, 186, 186, 196, 196, 208, 230, 230, 248, 248, 254, 256, 268, 268, 272, 272, 273, 279, 322, 333, 346, 348, 389, 389, 395, 395, 436, 436, 438, 438, 444, 447, 485, 486, 514, 514, 521, 521, 622, 622, 632, 632, 710, 717, 723, 723, 737, 737, 739, 745, 915, 918, 929, 930, 938, 938, 944, 944, 981, 981, 990, 990, 1145, 1145, 1152, 1152], "ζ = 1/2": [58, 68, 90, 99, 99, 100, 111, 114, 122, 131, 171, 174, 174, 178, 188, 189, 189, 197, 204, 204, 213, 214, 264, 275, 281, 289, 301, 306, 315, 317, 336, 339, 343, 343, 367, 377, 385, 387, 416, 417, 461, 462, 462, 463, 465, 465, 473, 479, 572, 573, 607, 619, 654, 675, 700, 701, 709, 710, 716, 738, 738, 754, 912, 912, 913, 913, 935, 941, 942, 948, 983, 987, 994, 1001, 1138, 1145, 1154, 1167]}, "(0, 0, ζ)": {"ζ = 0": [0, 0, 0, 69, 69, 70, 70, 113, 113, 114, 114, 120, 127, 127, 152, 152, 156, 170, 170, 189, 234, 238, 238, 241, 241, 249, 269, 286, 305, 310, 344, 344, 358, 358, 388, 388, 396, 396, 422, 423, 474, 474, 476, 476, 491, 491, 492, 492, 582, 591, 674, 674, 675, 675, 677, 679, 684, 684, 685, 685, 807, 808, 908, 908, 909, 909, 912, 912, 912, 912, 931, 934, 947, 948, 1129, 1129, 1270, 1270], "ζ = 1/4*": [18, 18, 37, 53, 53, 84, 84, 103, 108, 108, 118, 118, 126, 126, 155, 155, 166, 167, 167, 187, 236, 239, 239, 241, 241, 246, 272, 284, 306, 309, 345, 345, 355, 355, 390, 390, 395, 395, 422, 423, 474, 474, 475, 475, 491, 491, 492, 492, 584, 590, 674, 674, 675, 675, 678, 679, 684, 684, 685, 685, 807, 808, 908, 908, 909, 909, 912, 912, 912, 912, 931, 933, 947, 948, 1129, 1129, 1270, 1270], "ζ = 1/2": [36, 36, 36, 36, 72, 72, 97, 97, 97, 97, 122, 122, 122, 122, 161, 161, 161, 161, 179, 179, 240, 240, 240, 240, 240, 240, 279, 279, 307, 307, 350, 350, 350, 350, 393, 393, 393, 393, 422, 422, 475, 475, 475, 475, 491, 491, 491, 491, 587, 587, 674, 674, 674, 674, 678, 678, 684, 684, 684, 684, 808, 808, 909, 909, 909, 909, 912, 912, 912, 912, 932, 932, 948, 948, 1129, 1129, 1270, 1270]}}, "density_of_states": {"bin_width_cm-1": 100, "percent_of_modes": [6, 18, 12, 12, 12, 4, 7, 8, 0, 15, 1, 5, 1]}, "mean_frequency_cm-1": 493, "mean_frequency_by_element_cm-1": {"Sr": 118, "Al": 492, "Si": 604, "O": 512}, "debye_temperature_of_the_mean_frequency_K": 945, "widest_gap_cm-1": 100, "branch_groups": [{"branches": 38, "range_cm-1": [0, 408], "kinetic_energy_percent": {"O": 61, "Sr": 16, "Al": 14}}, {"branches": 12, "range_cm-1": [416, 591], "kinetic_energy_percent": {"O": 63, "Al": 19, "Si": 18}}, {"branches": 12, "range_cm-1": [602, 808], "kinetic_energy_percent": {"O": 47, "Al": 33, "Si": 20}}, {"branches": 12, "range_cm-1": [908, 1030], "kinetic_energy_percent": {"O": 71, "Si": 26}}, {"branches": 4, "range_cm-1": [1129, 1270], "kinetic_energy_percent": {"O": 77, "Si": 19}}], "zero_point_energy_meV_per_atom": 91.6, "vibrational_free_energy_meV_per_atom": {"50 K": 91, "100 K": 90, "200 K": 83, "298 K": 70, "600 K": -2, "1000 K": -148}, "vibrational_entropy_J_per_K_mol_atoms": {"50 K": 1.0, "100 K": 3.8, "200 K": 10.1, "298 K": 15.8, "600 K": 29.1, "1000 K": 40.7}, "isochoric_heat_capacity_J_per_K_mol_atoms": {"50 K": 2.3, "100 K": 6.3, "200 K": 12.1, "298 K": 16.0, "600 K": 21.6, "1000 K": 23.6}, "isochoric_specific_heat_at_298_K_J_per_g_K": 0.64, "mean_on_site_force_constant_N_per_m": {"Sr": 89, "Al": 477, "Si": 776, "O": 345}, "rms_displacement_along_one_axis_at_298_K_Å": {"Sr": 0.094, "Al": 0.073, "Si": 0.071, "O": 0.093}, "rms_displacement_along_one_axis_at_0_K_Å": {"Sr": 0.043, "Al": 0.044, "Si": 0.041, "O": 0.058}, "rms_displacement_by_axis_at_298_K_Å": {"Sr": {"c": 0.085, "perpendicular to c": 0.097}, "Al": {"c": 0.074, "perpendicular to c": 0.073}, "Si": {"c": 0.073, "perpendicular to c": 0.07}, "O": {"c": 0.089, "perpendicular to c": 0.094}}}, "structure": {"cell": {"a": 5.195, "c": 15.22}, "sites": [["Sr", "2b", 0, 0, 0], ["Al", "4d", "1/3", "2/3", 0.1446], ["Si", "4d", "1/3", "2/3", 0.3606], ["O", "4d", "1/3", "2/3", 0.2565], ["O", "12g", 0.0124, 0.41, 0.3993]], "relaxed_in": "r²SCAN", "starting_structure": "a calculated one from the Materials Project"}, "ground_state": {"method": "r²SCAN", "program": "dft", "energy_above_hull_meV_per_atom": 8, "magnetic_order": "none"}, "notes_on_the_results": {"notes": ["The optical frequencies at Γ are without the shift of the longitudinal modes, which takes none above the highest.", "The zone's boundary is listed only where a wave doubles the cell. The softest mode there has 40% of its kinetic energy on O, 26% on Sr, 17% on Si and 17% on Al, and moves the atoms mostly perpendicular to c.", "The remaining notes are on the crystal's structure and ground state.", "The crystal lies 8 meV per atom above another structure of this formula, one from OQMD in space group P2_1/c."]}, "run_times": {"this_property": ["r²SCAN single point (26 atoms, 72 k-points): 21 s on 4 vCPUs (AMD EPYC).", "r²SCAN single point, 63 runs: from 12 s (26 atoms, 72 k-points) to 50 s (52 atoms, 36 k-points) on 16 vCPUs (AMD EPYC), summing to 30 min.", "r²SCAN DFPT permittivity and Born charges with their ground state (26 atoms, 36 k-points, further k-points of its own for the field's response): 19 s on 16 vCPUs (AMD EPYC).", "phonopy, phonon spectrum and thermal properties from given force constants (26 atoms): 5 s on 4 vCPUs (AMD EPYC).", "phonopy, phonon density of states from given force constants (26 atoms): 3 s on 4 vCPUs (AMD EPYC).", "phonopy, phonon dispersion from given force constants (26 atoms): 2 s on 4 vCPUs (AMD EPYC).", "Together these used 8.1 vCPU-hours."]}}